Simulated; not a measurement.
{"formula": "Cs2CaZnF6", "space_group": "P-3m1", "property": "refractive index and optical absorption", "method": {"name": "r²SCAN by independent particles, moved to HSE06's gap, without excitons, local fields, phonons or spin–orbit coupling", "program": "dft", "known_error": "In our tests on 54 crystals with direct gaps over 1.2 eV, it missed the refractive index measured below the gap by 3% on average, while Abbe numbers were about a quarter too high, and absorption near the edge was often only half the measured."}, "notes": ["The onsets rest on HSE06's gap, which is too narrow in such halides, and leave out excitons, which lower a real edge and so take back part of that error. In our tests on five, that gap lay from 1.5 eV under the measured edge of absorption to 0.3 above it.", "The remaining notes are on the crystal's structure and ground state.", "The gap of a halide in r²SCAN is typically 25 to 35% too narrow, by our tests."], "structure": {"cell": {"a": 6.372, "c": 5.748}, "sites": [["Cs", "2d", "1/3", "2/3", 0.3283], ["Ca", "1a", 0, 0, 0], ["Zn", "1b", 0, 0, 0.5], ["F", "6i", 0.1442, 0.8558, 0.723]], "relaxed_in": "r²SCAN", "starting_structure": "a calculated one from the Alexandria database"}, "values": {"refractive_index_at_long_wavelengths": 1.46, "electronic_permittivity": 2.12, "refractive_index_at_589_nm": 1.46, "refractive_index_at_589_nm_by_polarisation": {"across c": 1.46, "along c": 1.48}, "birefringence_at_long_wavelengths": 0.018, "birefringence_at_589_nm": 0.019, "abbe_number": 88, "onset_of_direct_absorption_at_1_per_μm_eV": 8.39, "onset_above_band_gap_eV": 1.01, "onset_of_direct_absorption_at_10_per_μm_eV": 9.1, "direct_absorption_at_589_nm_per_μm": 0, "efficiency_of_an_ideal_solar_cell_0.5_μm_thick_by_direct_absorption_percent": 0.0}, "ground_state": {"method": "r²SCAN", "program": "dft", "energy_above_hull_meV_per_atom": 84, "magnetic_order": "none"}, "notes_on_the_results": {"notes": ["Every transition is moved up by 1.48 eV, which makes the least direct gap 7.38 eV, as in HSE06. That is also its band gap.", "The transition across r²SCAN's least direct gap, at Γ, is forbidden or nearly so: its Kane energy 2|p|²/m is under 0.01 eV. The first transition at that point whose mean Kane energy is 1 eV or more lies 1.01 eV higher.", "Direct absorption that is under 1 per μm, but can still matter in a thick piece, begins at the least direct gap of 7.38 eV.", "Some polarisation reaches 1 per μm at 8.38 eV, and at 8.59 eV all of them do, a spread of 0.22 eV. By axis, it is first reached at 8.38 eV across c and 8.59 eV along c.", "Up to 14 eV, the mean ε₂, smoothed by 0.1 eV, has peaks of 0.97 at 10.1 eV, 1.7 at 11.3 eV and 1.7 at 12.1 eV."]}, "run_times": {"this_property": ["HSE06 single point with band energies (10 atoms, 36 k-points, bands at 3 k-points): 22 s on 16 vCPUs (Intel Xeon).", "r²SCAN single point with independent-particle optics (10 atoms, 5×5×5 k-mesh, 89 bands, k·p interpolation between the k-points): 61 s on 4 vCPUs (Intel Xeon).", "r²SCAN single point with independent-particle optics (10 atoms, 5×5×5 k-mesh, 1 k-point for the optics, 31 empty bands): 21 s on 4 vCPUs (Intel Xeon).", "Together these used 11 vCPU-minutes."]}}